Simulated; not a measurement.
{"material": "amorphous SiO₂/largely crystalline HfO₂ with an oxide layer of 50% Bi and 50% Sc, at 3.6×10¹⁴ cations/cm²", "family": "thinner and thicker dipole layers between amorphous silica and largely crystalline hafnia", "design": {"dopant": "Sc", "codopant": "Bi", "share": 50, "cations": 4}, "added_cations_1e14_per_cm2": {"Bi": 1.81, "Sc": 1.81}, "method": "Learned potentials made this structure. NEP89 quenched the two films, and PET-MAD relaxed them, and then, with every mass set to 25 u, melted the middle of the stack at 5000 K, held it at 3200 K for 4.5 ps, cooled it to 1400 K in 9 ps and then to 100 K, and relaxed it. r²SCAN at 500 eV (PAW, Γ point, dipole correction) then relaxed it for up to 12 steps, towards 0.12 eV/Å. Atoms tagged 0 stayed where the potentials put them, and those tagged 2 moved as one body. The undoped stacks' and crystalline oxides' values were calculated beforehand in the DFT code, with the same PAW files. A threshold shift is the vacuum step of a blank, which is the same stack with a layer of HfO₂, less this stack's. The blank's layer has as many cations as this one. What HSE06 adds to the blank is taken from a blank with eight. No cell was tested for whether bonds still join the silica to the hafnia.", "check_against_measurements": "At this dose the method failed its check. With La, Al and Y, mean shifts from the blank were 0.165 V off, where predicting no shift gives 0.166, though the three came out in the measured order. From the stack with no layer, which wasn't the check's zero, they were 0.05 V off. The measured values were interpolated or scaled from other doses, and the other elements and quantities are unchecked at this one. No measured shift was compared for Bi. Measured with Sc alone, in other stacks: −0.05 V for a whole film of its oxide, with fixed charge taken out (Adachi et al., ECS Transactions 11(4), 157, 2007).", "limits": "There is no silicon channel, gate metal or fixed charge, and the layer was put at the interface by hand. The potentials have no explicit long-range electrostatics. PET-MAD's energies favour large dipoles more than r²SCAN's do, so it probably exaggerates differences between layers. The slab's free faces can set its gap. The melt's height is fixed by an assumed volume for each oxide, which the added thickness mostly repeats.", "note": "This is one small glass. Its step scatters from glass to glass by 0.6 to 1.2 V, depending on the layer, so only the mean of many is a prediction. A state's shares are as the DFT code divides it among the atoms, and another division would give other shares.", "zero_of_the_shifts": "The blank only adds HfO₂ to HfO₂, which should shift nothing, yet its vacuum step lies 0.21 ± 0.05 V from that of the stack with no layer, for an unknown cause. So the zero of these shifts is unsure by about that much, and those from the blank were mostly more negative than the measured ones.", "threshold_shift_of_all_cells_V": {"mean": -0.332, "standard_error": 0.062, "cells": 126, "mean_from_the_stack_with_no_layer": -0.119}, "r2SCAN": {"vacuum_step_hafnia_less_silica_eV": -1.287, "slab_gap_eV": 4.088, "highest_filled_state_shares": {"Si": 0.02, "O": 0.81, "Hf": 0.02, "Sc": 0.01, "Bi": 0.14}, "lowest_empty_state_shares": {"Si": 0.02, "O": 0.41, "Hf": 0.04, "Sc": 0.06, "Bi": 0.47}, "threshold_shift_V": -0.457, "largest_force_left_eV_per_angstrom": 0.107, "dopants": {"Bi": {"effective_coordination_number": 3.38, "oxygen_bond_angstrom": 2.137, "share_of_its_oxygens_on_Si": 0.71, "share_of_its_oxygens_on_Hf": 0.43}, "Sc": {"effective_coordination_number": 4.27, "oxygen_bond_angstrom": 2.088, "share_of_its_oxygens_on_Si": 0.44, "share_of_its_oxygens_on_Hf": 0.78}}, "Si_O_Si_bridges": 42, "oxygens_on_one_Si": 12, "O_O_bonds": 0}, "structure_from_the_learned_potentials": {"cell_angstrom": [10.5, 10.5, 28.0], "elements": "Si O O O O O O Si O Si O O Si O Si Si O O O O O O O Si O Si Si Si O Si O O Si O Si O O O Si Si O O O O O O Si Si O O O O O O Si Si O O O O O Si Si O O O O Si O Si O Si O Hf Hf O Hf Hf Hf O O Hf Hf O O Hf Hf O Hf O O O O O O O Hf O Hf Hf O O O Hf O O O O O O Hf O O Hf O O O Hf O O O Hf O O O Hf O Hf O O O O O O O Hf Hf O Hf Hf O O O O Sc Sc Bi O O O O O O Bi", "tags": "0001010101010001011001101010100111000001011010011110001100101100101111101222212122212212112121222111122122112211111112222221122111212121122121111111111111", "positions_angstrom": [[4.192, 7.309, 6.318], [10.113, 2.678, 6.994], [5.676, 0.878, 5.196], [6.435, 6.131, 12.169], [7.445, 2.252, 6.702], [1.572, 0.288, 11.017], [2.158, 2.069, 6.473], [2.815, 1.119, 10.392], [2.629, 6.923, 6.091], [0.11, 2.215, 14.534], [1.363, 6.406, 8.419], [2.312, 5.306, 10.558], [7.486, 5.762, 8.653], [6.693, 7.176, 8.54], [5.198, 10.013, 6.015], [8.304, 0.328, 9.846], [8.448, 8.192, 6.452], [7.681, 5.069, 10.096], [8.436, 8.294, 11.889], [10.499, 6.681, 6.051], [5.989, 3.708, 5.328], [5.426, 4.134, 11.341], [0.209, 7.308, 10.628], [3.377, 1.341, 7.268], [0.267, 9.159, 12.538], [1.363, 6.176, 6.791], [0.269, 0.169, 11.962], [5.959, 2.256, 6.078], [2.432, 2.644, 10.972], [1.162, 3.162, 7.154], [6.44, 9.789, 7.036], [7.792, 3.786, 12.514], [0.92, 6.043, 9.949], [9.423, 0.365, 11.044], [8.837, 1.728, 7.299], [5.156, 6.067, 5.959], [8.263, 9.516, 8.855], [6.666, 4.734, 7.698], [5.213, 7.354, 9.156], [8.228, 3.886, 14.085], [4.788, 8.552, 5.412], [5.79, 9.532, 12.519], [4.656, 6.273, 10.168], [4.737, 2.256, 7.178], [6.838, 0.4, 10.539], [1.644, 3.34, 8.71], [6.424, 5.077, 6.104], [5.51, 10.026, 10.991], [4.222, 0.553, 10.95], [7.852, 5.367, 14.711], [10.076, 1.708, 15.988], [8.926, 6.031, 7.969], [8.643, 1.626, 8.906], [3.774, 10.405, 6.684], [2.375, 6.96, 15.437], [6.972, 4.709, 11.506], [4.245, 7.67, 7.916], [7.83, 5.786, 5.604], [5.257, 8.774, 10.003], [1.404, 4.589, 6.468], [10.09, 6.644, 13.107], [9.992, 7.798, 12.023], [8.938, 6.659, 6.459], [8.978, 0.225, 6.687], [0.217, 1.175, 13.254], [2.813, 1.052, 8.766], [0.13, 4.588, 10.252], [1.634, 3.841, 10.216], [9.808, 3.539, 14.001], [4.89, 5.691, 11.666], [7.559, 2.845, 15.108], [8.029, 9.513, 7.244], [6.048, 9.502, 17.152], [9.577, 1.46, 22.377], [4.329, 9.294, 21.276], [0.831, 7.855, 22.8], [6.078, 1.459, 22.378], [0.944, 2.944, 17.168], [9.577, 6.71, 22.376], [4.46, 4.169, 15.301], [2.579, 8.177, 20.984], [7.827, 9.297, 21.279], [2.579, 6.706, 22.373], [4.331, 6.831, 18.787], [0.825, 5.414, 22.743], [0.828, 4.043, 21.274], [9.556, 5.537, 18.641], [7.823, 5.416, 22.75], [2.631, 0.418, 18.638], [4.342, 1.587, 18.975], [7.829, 2.609, 22.803], [9.566, 9.463, 17.219], [6.079, 2.929, 20.988], [4.364, 9.57, 19.091], [7.83, 7.858, 22.804], [4.328, 7.855, 22.802], [7.827, 4.046, 21.277], [4.37, 4.301, 19.088], [7.8, 8.298, 17.326], [6.056, 0.46, 18.616], [8.04, 1.546, 18.418], [2.578, 2.927, 20.982], [4.326, 2.606, 22.802], [4.339, 8.263, 17.369], [7.823, 0.167, 22.752], [9.566, 0.207, 20.792], [2.584, 9.416, 17.251], [7.817, 6.862, 18.808], [0.831, 2.605, 22.801], [2.574, 0.202, 20.791], [2.497, 5.598, 18.719], [7.786, 9.567, 19.104], [2.537, 4.258, 17.248], [4.298, 3.053, 17.417], [1.898, 5.602, 14.751], [1.025, 7.905, 15.394], [9.591, 4.074, 17.169], [0.829, 9.293, 21.275], [9.577, 8.181, 20.988], [6.074, 0.206, 20.792], [0.825, 0.164, 22.745], [4.328, 4.044, 21.275], [2.575, 5.452, 20.79], [0.714, 1.526, 18.602], [2.74, 1.761, 17.104], [6.078, 6.707, 22.376], [6.072, 5.456, 20.79], [6.118, 5.716, 18.692], [5.959, 1.886, 17.114], [0.836, 9.55, 19.156], [4.329, 0.164, 22.747], [1.519, 2.839, 15.05], [6.079, 8.18, 20.988], [8.031, 8.196, 15.101], [9.566, 5.456, 20.791], [7.71, 3.07, 17.106], [9.59, 0.31, 18.713], [9.578, 2.931, 20.988], [2.578, 1.457, 22.375], [0.767, 8.256, 17.488], [4.328, 5.413, 22.746], [6.098, 6.986, 16.899], [7.781, 4.297, 19.084], [0.743, 6.799, 18.921], [5.727, 5.728, 15.312], [9.479, 6.766, 14.927], [7.708, 9.57, 13.377], [2.425, 6.894, 17.122], [6.163, 4.475, 17.069], [3.936, 5.896, 12.903], [3.964, 7.402, 15.355], [9.549, 6.899, 17.002], [0.807, 4.27, 19.117], [2.966, 4.099, 13.798]]}, "structure_after_r2SCAN": {"cell_angstrom": [10.5, 10.5, 28.0], "elements": "Si O O O O O O Si O Si O O Si O Si Si O O O O O O O Si O Si Si Si O Si O O Si O Si O O O Si Si O O O O O O Si Si O O O O O O Si Si O O O O O Si Si O O O O Si O Si O Si O Hf Hf O Hf Hf Hf O O Hf Hf O O Hf Hf O Hf O O O O O O O Hf O Hf Hf O O O Hf O O O O O O Hf O O Hf O O O Hf O O O Hf O O O Hf O Hf O O O O O O O Hf Hf O Hf Hf O O O O Sc Sc Bi O O O O O O Bi", "tags": "0001010101010001011001101010100111000001011010011110001100101100101111101222212122212212112121222111122122112211111112222221122111212121122121111111111111", "positions_angstrom": [[4.192, 7.309, 6.318], [10.113, 2.678, 6.994], [5.676, 0.878, 5.196], [6.44, 5.815, 12.198], [7.445, 2.252, 6.702], [1.543, 0.112, 10.91], [2.158, 2.069, 6.473], [2.758, 1.038, 10.379], [2.629, 6.923, 6.091], [0.068, 1.925, 14.402], [1.363, 6.406, 8.419], [2.218, 5.255, 10.576], [7.486, 5.762, 8.653], [6.693, 7.176, 8.54], [5.198, 10.013, 6.015], [8.26, 0.324, 9.831], [8.448, 8.192, 6.452], [7.744, 5.051, 10.064], [8.301, 8.187, 11.764], [10.499, 6.681, 6.051], [5.989, 3.708, 5.328], [5.457, 3.971, 11.035], [0.041, 7.249, 10.435], [3.377, 1.341, 7.268], [0.173, 8.948, 12.397], [1.363, 6.176, 6.791], [0.238, -0.04, 11.847], [5.959, 2.256, 6.078], [2.278, 2.54, 10.973], [1.162, 3.162, 7.154], [6.44, 9.789, 7.036], [7.774, 3.432, 12.278], [0.839, 5.977, 9.896], [9.38, 0.28, 11.01], [8.837, 1.728, 7.299], [5.156, 6.067, 5.959], [8.263, 9.516, 8.855], [6.666, 4.734, 7.698], [5.213, 7.354, 9.156], [8.203, 3.496, 13.853], [4.788, 8.552, 5.412], [5.753, 9.481, 12.497], [4.669, 6.274, 10.189], [4.737, 2.256, 7.178], [6.791, 0.402, 10.515], [1.644, 3.34, 8.71], [6.424, 5.077, 6.104], [5.48, 10.012, 10.986], [4.171, 0.527, 10.976], [7.817, 4.957, 14.496], [10.004, 1.376, 15.827], [8.926, 6.031, 7.969], [8.643, 1.626, 8.906], [3.774, 10.405, 6.684], [2.367, 6.566, 15.125], [6.994, 4.484, 11.371], [4.245, 7.67, 7.916], [7.83, 5.786, 5.604], [5.233, 8.783, 9.973], [1.404, 4.589, 6.468], [9.956, 6.397, 12.819], [9.837, 7.647, 11.851], [8.938, 6.659, 6.459], [8.978, 0.225, 6.687], [0.241, 0.902, 13.16], [2.813, 1.052, 8.766], [0.051, 4.521, 10.193], [1.55, 3.788, 10.219], [9.802, 3.249, 13.815], [4.916, 5.464, 11.57], [7.562, 2.393, 14.814], [8.029, 9.513, 7.244], [6.061, 9.075, 16.834], [9.593, 0.981, 22.064], [4.345, 8.814, 20.962], [0.846, 7.375, 22.487], [6.094, 0.979, 22.064], [0.958, 2.561, 17.01], [9.593, 6.23, 22.062], [4.474, 3.706, 15.073], [2.595, 7.698, 20.67], [7.843, 8.817, 20.966], [2.594, 6.227, 22.06], [4.334, 6.375, 18.468], [0.841, 4.934, 22.429], [0.844, 3.564, 20.961], [9.556, 5.126, 18.346], [7.839, 4.937, 22.436], [2.647, -0.038, 18.337], [4.366, 1.116, 18.671], [7.845, 2.129, 22.49], [9.576, 9.046, 16.904], [6.094, 2.45, 20.674], [4.383, 9.1, 18.782], [7.845, 7.378, 22.49], [4.343, 7.375, 22.488], [7.843, 3.567, 20.964], [4.414, 3.84, 18.788], [7.809, 7.859, 17.042], [6.078, 0.01, 18.312], [8.046, 1.093, 18.153], [2.594, 2.447, 20.669], [4.342, 2.126, 22.488], [4.356, 7.826, 17.055], [7.839, -0.312, 22.438], [9.582, -0.272, 20.479], [2.601, 8.988, 16.94], [7.821, 6.401, 18.51], [0.846, 2.126, 22.488], [2.59, -0.277, 20.478], [2.528, 5.189, 18.417], [7.806, 9.103, 18.795], [2.577, 3.843, 16.98], [4.323, 2.603, 17.122], [1.869, 5.206, 14.457], [1.02, 7.509, 15.087], [9.598, 3.706, 16.883], [0.845, 8.814, 20.962], [9.593, 7.702, 20.674], [6.089, -0.274, 20.478], [0.841, -0.316, 22.431], [4.344, 3.564, 20.961], [2.591, 4.973, 20.477], [0.735, 1.072, 18.366], [2.731, 1.344, 16.844], [6.094, 6.227, 22.063], [6.088, 4.976, 20.476], [6.126, 5.248, 18.378], [5.993, 1.446, 16.825], [0.845, 9.086, 18.844], [4.344, -0.316, 22.434], [1.476, 2.526, 14.912], [6.095, 7.7, 20.675], [8.014, 7.802, 14.86], [9.582, 4.977, 20.477], [7.746, 2.622, 16.834], [9.607, -0.132, 18.408], [9.594, 2.451, 20.674], [2.594, 0.978, 22.061], [0.772, 7.824, 17.179], [4.344, 4.933, 22.433], [6.094, 6.548, 16.598], [7.792, 3.828, 18.779], [0.762, 6.352, 18.616], [5.704, 5.317, 14.995], [9.448, 6.344, 14.66], [7.666, 9.379, 13.355], [2.421, 6.468, 16.805], [6.206, 4.032, 16.76], [3.992, 5.467, 12.841], [3.954, 7.016, 15.053], [9.556, 6.498, 16.718], [0.823, 3.814, 18.812], [2.956, 3.65, 13.615]]}, "run_times": ["melt and quench of 2 cells with the learned potential PET-MAD, 64 runs (154 atoms): 2,175 to 4,203 s each on 4 vCPUs (AMD EPYC, Intel Xeon).", "r²SCAN relaxation, 128 runs (154 atoms): 75 to 1,168 s each on 16 vCPUs (AMD EPYC, Intel Xeon).", "HSE06 single point, 4 runs (154 atoms): 345 to 671 s each on 16 vCPUs (AMD EPYC, Intel Xeon)."]}